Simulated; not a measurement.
{"formula": "Bi2O(PO4)", "space_group": "C2/c", "property": "spin–orbit splittings at the band edges", "method": {"name": "r²SCAN with spin–orbit coupling", "program": "dft", "known_error": "In our tests on 11 semiconductors with no atom heavier than tellurium, r²SCAN's split-off energies were typically 5% under the measured ones (in Carrier and Wei, arXiv:cond-mat/0403409), while its gaps are usually too narrow, and its spin splittings have had only one test against measurement (Sakano et al., arXiv:1205.3005)."}, "notes": ["The bands, and so the gap, were made self-consistent with spin–orbit coupling, with no atom moved.", "The crystal has an inversion, which with time reversal keeps every level twofold, so no band's spins are split.", "Coordinates of k are in the reciprocal axes of the conventional cell.", "The remaining notes are on the crystal's structure and ground state.", "The gap in r²SCAN is typically 20 to 30% too narrow, by our tests.", "With spin–orbit coupling a gap in r²SCAN is usually too narrow, so it needn't be nearer the real one than the gap without."], "values": {"r²SCAN_gap_without_the_coupling_eV": 1.93, "r²SCAN_gap_with_the_coupling_eV": 1.7, "valence_top_at": "near k = (0, 0.67, 0)", "conduction_bottom_at": "zone-boundary point k = (0.5, 0.5, −0.5)", "valence_spin_splitting_meV": 0, "valence_spin_splitting_coefficient_α_eV_Å": 0, "conduction_spin_splitting_meV": 0, "conduction_spin_splitting_coefficient_α_eV_Å": 0}, "structure": {"cell": {"a": 12.427, "b": 7.152, "c": 13.335, "beta": 115.28}, "sites": [["Bi", "8f", 0.0637, 0.1996, 0.4799], ["Bi", "8f", 0.1363, 0.2012, 0.8351], ["P", "8f", 0.1688, 0.3095, 0.2866], ["O", "8f", 0.0602, 0.0946, 0.9569], ["O", "8f", 0.1019, 0.3069, 0.16], ["O", "8f", 0.1414, 0.1323, 0.3393], ["O", "8f", 0.1372, 0.4731, 0.3429], ["O", "8f", 0.1959, 0.1851, 0.685]], "relaxed_in": "r²SCAN", "starting_structure": "a calculated one from the Alexandria database"}, "ground_state": {"method": "r²SCAN", "program": "dft", "energy_above_hull_meV_per_atom": 74, "magnetic_order": "none"}, "notes_on_the_results": {"notes": ["Without the coupling, neither edge is a threefold level that lies clear of the other bands, so no split-off energy is given."]}, "run_times": {"this_property": ["r²SCAN+SOC single point with band energies (32 atoms, 24 k-points, with a search for the band edges over many further k-points): 33 s on 16 vCPUs (AMD EPYC)."]}}